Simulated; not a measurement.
{"formula": "Hf5Al3N", "space_group": "P6_3/mcm", "property": "electron–phonon coupling and superconductivity", "method": {"name": "An attempt at harmonic phonons and their coupling to the electrons by linear response in r²SCAN, without spin–orbit coupling", "program": "dft", "known_error": "In our tests, several metals that have been made had an imaginary phonon in PBEsol, and of the 48 that didn't, three had one in r²SCAN."}, "values": {"electron_phonon_coupling_lambda": null, "superconducting_temperature_K": null}, "structure": {"cell": {"a": 8.053, "c": 5.651}, "sites": [["Hf", "4d", "1/3", "2/3", 0], ["Hf", "6g", 0.225, 0, 0.25], ["Al", "6g", 0.5962, 0, 0.25], ["N", "2b", 0, 0, 0]], "relaxed_in": "r²SCAN", "starting_structure": "a calculated one from the Materials Project"}, "ground_state": {"method": "r²SCAN", "program": "dft", "energy_above_hull_meV_per_atom": 50, "magnetic_order": "none"}, "notes_on_the_results": {"notes": ["No value is given. In r²SCAN it has an imaginary harmonic phonon, of 3.0i meV at Γ. The crystal may distort, or be held by its atoms' own motion, or the functional may be wrong. A mode this small can also come from too few k-points. Over the two modes of that frequency, Al has 55% of the atoms' mean square displacement and Hf 45%. That displacement is 57% along c and 43% in the plane of a and b. Of the mean square motion between Al and its nearest neighbours (Hf), 2% is along the bonds and the rest across them."]}, "run_times": {"this_property": ["r²SCAN single point, 2 runs (18 atoms): 10 s (36 k-points) and 25 s (324 k-points) on 4 vCPUs (AMD EPYC).", "r²SCAN relaxation (18 atoms, 175 k-points, 2 steps): 7 s on 16 vCPUs (AMD EPYC).", "r²SCAN DFPT electron–phonon coupling with its ground state, Boltzmann resistivity and Eliashberg equations, stopped early after an imaginary phonon (18 atoms, 6×6×6 k-mesh, 2×2×2 q-mesh): 9.5 min on 60 vCPUs (Intel Xeon).", "Together these used 9.6 vCPU-hours."]}}